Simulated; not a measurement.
{"formula": "CaY2Au4Al", "space_group": "R-3m", "property": "plasma frequency and Fermi velocity", "method": {"name": "r²SCAN", "program": "The DFT code and BoltzTraP2 26.3.1", "known_error": "In our tests on 28 metals, its plasma frequencies missed the measured ones by 13% in the median and were mostly too high, most of all in the magnets Fe and FeSn, at 1.7 and 2.6 times the measured."}, "notes": ["BoltzTraP2 interpolated the bands from 826 irreducible k-points. The sums over the Fermi surface are at 300 K, without spin–orbit coupling. The plasma frequency is Drude's, unscreened. All electrons are taken to have one mean free path λ, which isn't calculated. Correlations that make electrons heavier are left out."], "structure": {"cell": {"a": 4.925, "c": 24.443}, "sites": [["Ca", "3a", 0, 0, 0], ["Y", "6c", 0, 0, 0.2453], ["Au", "6c", 0, 0, 0.1241], ["Au", "6c", 0, 0, 0.3881], ["Al", "3b", 0, 0, 0.5]], "relaxed_in": "r²SCAN", "starting_structure": "a calculated one from the Alexandria database"}, "values": {"plasma_frequency_eV": 3.68, "rms_fermi_velocity_1e5_m_per_s": 4.86, "resistivity_times_mean_free_path_1e-16_ohm_m2": 19.8, "lowest_plasma_frequency_eV": 3.63, "highest_plasma_frequency_eV": 3.79, "resistivity_times_mean_free_path_along_best_axis_1e-16_ohm_m2": 18.6, "resistivity_times_mean_free_path_along_worst_axis_1e-16_ohm_m2": 20.4}, "ground_state": {"method": "r²SCAN", "program": "dft", "energy_above_hull_meV_per_atom": 92, "magnetic_order": "none"}, "notes_on_the_results": {"notes": ["The plasma frequency is 3.63 eV in the ab plane and 3.79 along c, with a root mean square of 3.68. On their own k-mesh, these sums have 0.47 states per eV and atom at the Fermi level.", "The resistivity times λ is 20.4 × 10⁻¹⁶ Ω m² in the ab plane and 18.6 along c, with a harmonic mean of 19.8."]}, "run_times": {"this_property": ["r²SCAN single point with band energies, 2 runs (8 atoms, 256 k-points): 20 s (bands at 58 k-points) and 31 s (bands at 132 k-points) on 4 vCPUs (Intel Xeon).", "r²SCAN single point with band energies, 5 runs (8 atoms, 256 k-points): from 7 s (bands at 396 k-points) to 28 s (bands at 826 k-points) on 16 vCPUs, summing to 69 s.", "BoltzTraP2, band interpolation and Boltzmann transport, 4 runs (8 atoms, 3 bands): from 6 s (58 irreducible k-points) to 11 s (826 irreducible k-points) on 4 vCPUs (AMD EPYC), summing to 30 s.", "Together these used 24 vCPU-minutes."]}}